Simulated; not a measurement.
{"formula": "Pd2AgAu9", "space_group": "P4/mmm", "property": "plasma frequency and Fermi velocity", "method": {"name": "r²SCAN", "program": "The DFT code and BoltzTraP2 26.3.1", "known_error": "In our tests on 28 metals, its plasma frequencies missed the measured ones by 13% in the median and were mostly too high, most of all in the magnets Fe and FeSn, at 1.7 and 2.6 times the measured."}, "notes": ["BoltzTraP2 interpolated the bands from 1656 irreducible k-points. The sums over the Fermi surface are at 300 K, without spin–orbit coupling. The plasma frequency is Drude's, unscreened. All electrons are taken to have one mean free path λ, which isn't calculated. Correlations that make electrons heavier are left out."], "values": {"plasma_frequency_eV": 7.03, "rms_fermi_velocity_1e5_m_per_s": 9.9, "resistivity_times_mean_free_path_1e-16_ohm_m2": 10.5, "lowest_plasma_frequency_eV": 6.92, "highest_plasma_frequency_eV": 7.26, "resistivity_times_mean_free_path_along_best_axis_1e-16_ohm_m2": 9.86, "resistivity_times_mean_free_path_along_worst_axis_1e-16_ohm_m2": 10.9}, "structure": {"cell": {"a": 4.1, "c": 12.15}, "sites": [["Pd", "2g", 0, 0, 0.335], ["Ag", "1a", 0, 0, 0], ["Au", "1c", 0.5, 0.5, 0], ["Au", "2e", 0, 0.5, 0.5], ["Au", "2h", 0.5, 0.5, 0.3348], ["Au", "4i", 0, 0.5, 0.1697]], "relaxed_in": "r²SCAN", "starting_structure": "a calculated one from the Alexandria database"}, "ground_state": {"method": "r²SCAN", "program": "dft", "energy_above_hull_meV_per_atom": 3, "magnetic_order": "none"}, "notes_on_the_results": {"notes": ["The plasma frequency is 6.92 eV in the ab plane and 7.26 along c, with a root mean square of 7.03. On their own k-mesh, these sums have 0.33 states per eV and atom at the Fermi level.", "The resistivity times λ is 10.9 × 10⁻¹⁶ Ω m² in the ab plane and 9.86 along c, with a harmonic mean of 10.5."]}, "run_times": {"this_property": ["r²SCAN single point with band energies (12 atoms, 256 k-points, bands at 50 k-points): 28 s on 4 vCPUs (AMD EPYC).", "r²SCAN single point with band energies, 10 runs (12 atoms, 256 k-points): from 9 s (bands at 112 k-points) to 38 s (bands at 320 k-points) on 16 vCPUs (AMD EPYC), summing to 4.3 min.", "BoltzTraP2, band interpolation and Boltzmann transport, 5 runs (12 atoms, 9 bands): from 15 s (270 irreducible k-points) to 32 s (1,656 irreducible k-points) on 4 vCPUs (Intel Xeon), summing to 1.7 min.", "Together these used 78 vCPU-minutes."]}}